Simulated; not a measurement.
{"formula": "Li2CoGeS4", "space_group": "Pc", "property": "infrared spectrum", "method": {"name": "r²SCAN, from the harmonic vibrations at Γ and the Born charges, with those charges from Berry phases, and with the electronic permittivity in HSE06", "program": "dft", "known_error": "In our tests of r²SCAN on 200 measured infrared and Raman lines of 41 crystals, half of the frequencies were within 1.6% and nine in ten within 7%, soft ones worst, but no intensity was compared with a measurement; none of those tests was on a magnet."}, "notes": ["In our tests HSE06's electronic permittivity was 5% below the measured one in MnO, and 7 to 25% below PBEsol+U's in four oxides.", "By symmetry, the optical modes are 22A′ + 23A″, seen in both Raman and infrared spectra.", "Only a few kinds of bond are examined in naming a mode's motion, so it may also stretch others.", "The lines are at their harmonic, transverse frequencies. Stability away from Γ wasn't calculated. Intensities are areas, averaged over directions and for a mole of the formula as it's written. A relative one has the largest as 100. Brackets give the direction of the field that is absorbed. Only the main shares of the kinetic energy are given.", "The remaining notes are on the crystal's structure and ground state.", "r²SCAN can choose the wrong magnetic order, or give one to a crystal that really has none."], "caution": "The crystal's structure or ground state is in some doubt; see the notes after the results.", "structure": {"cell": {"a": 6.215, "b": 6.517, "c": 9.993, "beta": 128.37}, "sites": [["Li", "2a", 0, 0.1587, 0], ["Li", "2a", 0.2518, 0.331, 0.7559], ["Co", "2a", 0.7422, 0.3227, 0.2477], ["Ge", "2a", 0.494, 0.1767, 0.5021], ["S", "2a", 0.1271, 0.1913, 0.4937], ["S", "2a", 0.3919, 0.3198, 0.2673], ["S", "2a", 0.6178, 0.1478, 0.0121], ["S", "2a", 0.8394, 0.3428, 0.7341]], "relaxed_in": "r²SCAN", "starting_structure": "a calculated one from the Materials Cloud three-dimensional crystals database, as copied in the data set Massive Atomic Diversity"}, "values": {"infrared_active_lines": 45, "strongest_line_cm-1": 390, "its_intensity_km_per_mol": 408, "total_intensity_km_per_mol": 2468, "highest_polar_longitudinal_frequency_cm-1": 445, "lines": [{"frequency_cm-1": 77, "symmetry": "A″ (∥ b)", "relative_intensity": 0, "raman_active": true, "kinetic_energy": "S 50%, Ge 31%"}, {"frequency_cm-1": 80, "symmetry": "A′ (⊥ b)", "relative_intensity": 0, "raman_active": true, "kinetic_energy": "S 42%, Co 28%, Ge 26%"}, {"frequency_cm-1": 83, "symmetry": "A″ (∥ b)", "relative_intensity": 0, "raman_active": true, "kinetic_energy": "S 52%, Co 32%"}, {"frequency_cm-1": 99, "symmetry": "A″ (∥ b)", "relative_intensity": 0, "raman_active": true, "kinetic_energy": "Ge 35%, S 35%, Co 28%"}, {"frequency_cm-1": 117, "symmetry": "A′ (⊥ b)", "relative_intensity": 0, "raman_active": true, "kinetic_energy": "S 75%"}, {"frequency_cm-1": 122, "symmetry": "A′ (⊥ b)", "relative_intensity": 0, "raman_active": true, "kinetic_energy": "S 51%, Co 21%, Ge 20%"}, {"frequency_cm-1": 122, "symmetry": "A″ (∥ b)", "relative_intensity": 0, "raman_active": true, "kinetic_energy": "S 53%, Co 25%"}, {"frequency_cm-1": 133, "symmetry": "A″ (∥ b)", "relative_intensity": 0, "raman_active": true, "kinetic_energy": "S 65%, Co 23%"}, {"frequency_cm-1": 138, "symmetry": "A′ (⊥ b)", "relative_intensity": 0, "raman_active": true, "kinetic_energy": "S 46%, Co 33%"}, {"frequency_cm-1": 150, "symmetry": "A″ (∥ b)", "relative_intensity": 2, "raman_active": true, "kinetic_energy": "S 58%, Ge 18%, Co 16%"}, {"frequency_cm-1": 156, "symmetry": "A′ (⊥ b)", "relative_intensity": 0, "raman_active": true, "kinetic_energy": "Co 47%, S 25%, Ge 24%"}, {"frequency_cm-1": 166, "symmetry": "A′ (⊥ b)", "relative_intensity": 0, "raman_active": true, "kinetic_energy": "S 70%"}, {"frequency_cm-1": 166, "symmetry": "A″ (∥ b)", "relative_intensity": 1, "raman_active": true, "kinetic_energy": "S 71%, Li 17%"}, {"frequency_cm-1": 171, "symmetry": "A′ (⊥ b)", "relative_intensity": 3, "raman_active": true, "kinetic_energy": "S 44%, Ge 31%"}, {"frequency_cm-1": 178, "symmetry": "A″ (∥ b)", "relative_intensity": 0, "raman_active": true, "kinetic_energy": "S 43%, Co 33%, Ge 20%"}, {"frequency_cm-1": 197, "symmetry": "A″ (∥ b)", "relative_intensity": 2, "raman_active": true, "kinetic_energy": "S 67%, Ge 21%"}, {"frequency_cm-1": 200, "symmetry": "A′ (⊥ b)", "relative_intensity": 0, "raman_active": true, "kinetic_energy": "S 87%"}, {"frequency_cm-1": 254, "symmetry": "A′ (⊥ b)", "relative_intensity": 0, "raman_active": true, "kinetic_energy": "S 96%"}, {"frequency_cm-1": 254, "symmetry": "A″ (∥ b)", "relative_intensity": 0, "raman_active": true, "kinetic_energy": "S 71%"}, {"frequency_cm-1": 283, "symmetry": "A″ (∥ b)", "relative_intensity": 0, "raman_active": true, "kinetic_energy": "S 53%, Co 27%"}, {"frequency_cm-1": 290, "symmetry": "A′ (⊥ b)", "relative_intensity": 2, "raman_active": true, "kinetic_energy": "S 41%, Co 30%, Li 21%", "motion": "stretches Co–S"}, {"frequency_cm-1": 296, "symmetry": "A′ (⊥ b)", "relative_intensity": 11, "raman_active": true, "kinetic_energy": "S 52%, Co 25%", "motion": "stretches Co–S"}, {"frequency_cm-1": 300, "symmetry": "A′ (⊥ b)", "relative_intensity": 5, "raman_active": true, "kinetic_energy": "S 34%, Co 33%, Li 27%", "motion": "stretches Co–S"}, {"frequency_cm-1": 306, "symmetry": "A″ (∥ b)", "relative_intensity": 4, "raman_active": true, "kinetic_energy": "S 60%, Co 31%", "motion": "stretches Co–S"}, {"frequency_cm-1": 312, "symmetry": "A″ (∥ b)", "relative_intensity": 19, "raman_active": true, "kinetic_energy": "S 64%, Co 22%", "motion": "stretches Co–S"}, {"frequency_cm-1": 320, "symmetry": "A′ (⊥ b)", "relative_intensity": 44, "raman_active": true, "kinetic_energy": "Li 78%, S 19%"}, {"frequency_cm-1": 323, "symmetry": "A″ (∥ b)", "relative_intensity": 1, "raman_active": true, "kinetic_energy": "Li 82%"}, {"frequency_cm-1": 336, "symmetry": "A″ (∥ b)", "relative_intensity": 0, "raman_active": true, "kinetic_energy": "Li 75%, S 23%"}, {"frequency_cm-1": 338, "symmetry": "A′ (⊥ b)", "relative_intensity": 60, "raman_active": true, "kinetic_energy": "Li 70%, S 26%"}, {"frequency_cm-1": 346, "symmetry": "A″ (∥ b)", "relative_intensity": 14, "raman_active": true, "kinetic_energy": "S 50%, Li 43%"}, {"frequency_cm-1": 352, "symmetry": "A′ (⊥ b)", "relative_intensity": 48, "raman_active": true, "kinetic_energy": "Li 69%, S 27%"}, {"frequency_cm-1": 354, "symmetry": "A′ (⊥ b)", "relative_intensity": 0, "raman_active": true, "kinetic_energy": "S 90%", "motion": "stretches Ge–S"}, {"frequency_cm-1": 359, "symmetry": "A′ (⊥ b)", "relative_intensity": 22, "raman_active": true, "kinetic_energy": "Li 73%, S 25%"}, {"frequency_cm-1": 359, "symmetry": "A″ (∥ b)", "relative_intensity": 29, "raman_active": true, "kinetic_energy": "Li 80%, S 20%"}, {"frequency_cm-1": 367, "symmetry": "A″ (∥ b)", "relative_intensity": 30, "raman_active": true, "kinetic_energy": "Li 60%, S 39%"}, {"frequency_cm-1": 369, "symmetry": "A′ (⊥ b)", "relative_intensity": 9, "raman_active": true, "kinetic_energy": "Li 73%, S 25%"}, {"frequency_cm-1": 373, "symmetry": "A″ (∥ b)", "relative_intensity": 0, "raman_active": true, "kinetic_energy": "Li 51%, S 39%"}, {"frequency_cm-1": 374, "symmetry": "A′ (⊥ b)", "relative_intensity": 53, "raman_active": true, "kinetic_energy": "S 69%, Ge 26%", "motion": "stretches Ge–S"}, {"frequency_cm-1": 379, "symmetry": "A″ (∥ b)", "relative_intensity": 78, "raman_active": true, "kinetic_energy": "S 67%, Ge 27%", "motion": "stretches Ge–S"}, {"frequency_cm-1": 381, "symmetry": "A′ (⊥ b)", "relative_intensity": 40, "raman_active": true, "kinetic_energy": "S 68%, Ge 23%", "motion": "stretches Ge–S"}, {"frequency_cm-1": 383, "symmetry": "A′ (⊥ b)", "relative_intensity": 8, "raman_active": true, "kinetic_energy": "S 58%, Li 25%, Ge 17%", "motion": "stretches Ge–S"}, {"frequency_cm-1": 385, "symmetry": "A″ (∥ b)", "relative_intensity": 3, "raman_active": true, "kinetic_energy": "S 58%, Li 22%, Ge 19%", "motion": "stretches Ge–S"}, {"frequency_cm-1": 390, "symmetry": "A′ (⊥ b)", "relative_intensity": 100, "raman_active": true, "kinetic_energy": "Li 53%, S 37%"}, {"frequency_cm-1": 395, "symmetry": "A″ (∥ b)", "relative_intensity": 11, "raman_active": true, "kinetic_energy": "S 64%, Ge 26%", "motion": "stretches Ge–S"}, {"frequency_cm-1": 398, "symmetry": "A″ (∥ b)", "relative_intensity": 0, "raman_active": true, "kinetic_energy": "Li 54%, S 37%"}]}, "ground_state": {"method": "r²SCAN", "program": "dft", "energy_above_hull_meV_per_atom": 0, "magnetic_order": "antiferromagnetic"}, "notes_on_the_results": {"notes": ["The Born charges, as means over directions and each element's atoms, are 1.03 for Li, 1.53 for Co, 2.95 for Ge and −1.64 for S. A line's dipole needn't follow from the mean Born charges, since their principal values run from −2.32 to −1.15 for S.", "The remaining notes are on the crystal's structure and ground state.", "Without a U, the gap in r²SCAN of a compound with moments on an open d shell can be several times too narrow."]}, "run_times": {"this_property": ["r²SCAN finite-difference Γ-point phonons with their ground state (32 atoms, 24 k-points, spin-polarised): 15 min on 16 vCPUs (AMD EPYC).", "r²SCAN single point with Berry-phase polarisation, 49 runs (32 atoms, 45 k-points, spin-polarised): 20 to 57 s each on 16 vCPUs (AMD EPYC), summing to 38 min.", "HSE06 single point (32 atoms, 12 k-points, spin-polarised): 99 s on 16 vCPUs (AMD EPYC).", "HSE06 DFPT permittivity and Born charges with their ground state (32 atoms, 12 k-points, further k-points of its own for the field's response, spin-polarised): 14 min on 32 vCPUs (AMD EPYC).", "Together these used 22 vCPU-hours."]}}